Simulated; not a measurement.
{"formula": "Mg3SeS2", "space_group": "Immm", "property": "lattice thermal conductivity", "of": {"temperature_K": 600}, "method": {"name": "the phonons' Boltzmann equation with three-phonon, four-phonon and isotope scattering, and wave-like tunnelling between branches, on forces from r²SCAN", "program": "The DFT code, phono3py 4.13 and FourPhonon 1.3, with our own scripts for the force constants", "known_error": "In our test of r²SCAN near 300 K on 7 crystals with such strongly damped phonons, it was typically a factor of 1.4 from the measured value, and mostly too low."}, "notes": ["Se and S are ordered here on sites with like surroundings, over which a real sample may mix them at random. The conductivity is the ordered model's. Scattering by disorder is left out, so the disordered alloy's may be several times lower, above all where it mixes unlike masses.", "The conductivity is a mean over directions, for the perfect lattice as it is at 0 K, whether or not that survives to this temperature.", "The force constants were fitted to the forces in 156 randomly displaced supercells, with Born charges found by perturbation theory with r²SCAN.", "The strongest bonds set the cubic forces' share, which says little of a loosely held atom.", "The carriers' medians are weighted by the heat that each mode carries, and that of the free path needn't be the product of the other two. These medians follow whichever modes still carry the heat, so more scattering can raise them.", "Branches are counted from the lowest at each wavevector.", "The phonons' mesh has 2,210 wavevectors, and a listed mode's share of the heat is that of all its equivalent wavevectors together. The modes nearest Γ also stand for the longer waves that the mesh misses, so their shares, and those of the lowest frequencies, depend on the mesh. The four-phonon rates are sampled at random, so the lifetime and share of a mode that is scattered mostly that way can be far off.", "Tunnelling between branches is in the conductivity, and is left out of the shares of the heat and of the medians.", "The grains' walls are taken to scatter every phonon. The values by axis within one grain have the bulk crystal's tunnelling.", "An element's sites are numbered in the order in which the structure lists them.", "Wavevectors q are in the reciprocal axes of the conventional cell.", "The remaining notes are on the crystal's structure and ground state.", "The gap in r²SCAN is typically 20 to 30% too narrow, by our tests."], "caution": "Some of these results are doubtful; see the notes after them.", "values": {"conductivity_W_per_m_K": 3.0, "conductivity_by_axis_W_per_m_K": {"a": 3.2, "b": 3.1, "c": 2.7}, "isotopically_pure_conductivity_W_per_m_K": 3.0, "conductivity_in_100_nm_grains_W_per_m_K": 2.1, "conductivity_by_axis_within_one_100_nm_grain_W_per_m_K": {"a": 2.3, "b": 2.1, "c": 1.9}, "frequency_below_which_heat_is_carried_in_100_nm_grains_cm-1": {"50%": 96, "90%": 238}, "percent_of_heat_by_the_lowest_three_branches_in_100_nm_grains": 69, "lattice_thermal_diffusivity_mm2_per_s": 1.4, "isochoric_heat_capacity_MJ_per_m3_K": 2.18, "heat_carriers": {"median_free_path_nm": 17, "median_speed_km_per_s": 3.7, "median_lifetime_ps": 4.2, "percent_of_heat_capacity_that_carries_half_the_heat": 0.47}, "frequency_below_which_heat_is_carried_cm-1": {"50%": 64, "90%": 193}, "percent_of_heat_by_frequency_cm-1": {"0 to 50": 38, "50 to 100": 30, "100 to 150": 15, "150 to 200": 7, "200 to 250": 3, "250 to 300": 3, "over 300": 3}, "percent_of_heat_by_branch": {"1": 21, "2": 40, "3": 18, "4": 3, "5": 2, "6": 2, "7 to 18": 14}, "modes_that_carry_the_most_heat": [{"branch": 2, "at": "q = (1/17, 0, 0)", "equivalent_wavevectors": 2, "frequency_cm-1": 22, "speed_km_per_s": 4.1, "lifetime_ps": 130, "percent_of_heat": 4.8}, {"branch": 2, "at": "q = (0, 1/13, 0)", "equivalent_wavevectors": 2, "frequency_cm-1": 20, "speed_km_per_s": 4.0, "lifetime_ps": 140, "percent_of_heat": 4.8}, {"branch": 1, "at": "q = (0, 1/13, 0)", "equivalent_wavevectors": 2, "frequency_cm-1": 20, "speed_km_per_s": 4.0, "lifetime_ps": 130, "percent_of_heat": 4.2}, {"branch": 2, "at": "q = (0, 0, 1/5)", "equivalent_wavevectors": 2, "frequency_cm-1": 24, "speed_km_per_s": 4.0, "lifetime_ps": 91, "percent_of_heat": 4.0}, {"branch": 2, "at": "q = (1/17, 0, 1/5)", "equivalent_wavevectors": 4, "frequency_cm-1": 32, "speed_km_per_s": 3.9, "lifetime_ps": 56, "percent_of_heat": 3.6}, {"branch": 1, "at": "q = (1/17, 0, 1/5)", "equivalent_wavevectors": 4, "frequency_cm-1": 32, "speed_km_per_s": 3.9, "lifetime_ps": 49, "percent_of_heat": 3.1}, {"branch": 3, "at": "q = (0, 1/13, 1/5)", "equivalent_wavevectors": 4, "frequency_cm-1": 51, "speed_km_per_s": 6.5, "lifetime_ps": 12, "percent_of_heat": 2.1}, {"branch": 2, "at": "q = (1/17, 1/13, 1/5)", "equivalent_wavevectors": 8, "frequency_cm-1": 38, "speed_km_per_s": 4.0, "lifetime_ps": 18, "percent_of_heat": 2.1}], "heat_capacity_weighted_anharmonic_linewidth_percent_of_frequency": 5.9, "that_linewidth_without_four_phonon_scattering_percent": 3.2, "cubic_forces_at_classical_thermal_displacements_percent_of_harmonic": 27, "four_phonon_percent_of_heat_carrying_phonons_scattering": 18, "tunnelling_percent_of_conductivity": 13}, "structure": {"cell": {"a": 3.74, "b": 5.302, "c": 11.236}, "sites": [["Mg", "2a", 0, 0, 0], ["Mg", "4i", 0, 0, 0.3254], ["Se", "2d", 0.5, 0, 0.5], ["S", "4j", 0.5, 0, 0.1665]], "relaxed_in": "r²SCAN", "starting_structure": "a calculated one from the Alexandria database"}, "ground_state": {"method": "r²SCAN", "program": "dft", "energy_above_hull_meV_per_atom": 15, "magnetic_order": "none"}, "notes_on_the_results": {"notes": ["The conductivity would be 27% higher without four-phonon scattering, and unchanged in the relaxation-time approximation.", "Our own correction for the longest sound waves, which phono3py's mesh samples poorly, gives 12% of the conductivity.", "Tunnelling isn't calculated again for the mean values without four-phonon scattering, with one isotope of each element and in grains, but is held at 0.39 W/(m K).", "By the fitted force constants, the lowest optical mode at Γ is 126 cm⁻¹, moving the atoms mostly along a, with 48% of its kinetic energy on Se, 39% on Mg (39% on Mg1) and 13% on S; and the lowest mode of the waves that double the cell, at the zone-boundary point q = (0, 0, 1), is 92 cm⁻¹, moving the atoms mostly along a, with 89% of its kinetic energy on Se and 10% on Mg.", "At 600 K its phonons are strongly damped. Heat then also shifts their frequencies, which is left out, and can change the value by a third or more.", "A separate calculation of its harmonic spectrum, by frozen waves, found no imaginary mode at its own wavevectors."]}, "run_times": {"this_property": ["Drawing of randomly displaced supercells: 1 s on 4 vCPUs (Intel Xeon).", "r²SCAN single point, 150 runs: from 8 s (18 atoms, 18 k-points) to 51 s (30 atoms, 15 k-points) on 4 vCPUs (AMD EPYC), summing to 44 min.", "r²SCAN single point, 10 runs (30 atoms): from 8 s (18 k-points) to 21 s (36 k-points) on 16 vCPUs, summing to 2.1 min.", "r²SCAN DFPT permittivity and Born charges with their ground state (6 atoms, 135 k-points, further k-points of its own for the field's response): 29 s on 4 vCPUs (AMD EPYC).", "phono3py and FourPhonon, phonon Boltzmann transport with three-phonon scattering and randomly sampled four-phonon processes, after a fit of force constants to given forces (6 atoms, 2,210 three-phonon q-points): 7.4 min on 16 vCPUs (AMD EPYC).", "Together these used 5.5 vCPU-hours."]}}